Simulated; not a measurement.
{"fragment": "OH", "formula": "HO", "covered_by": "C*, 8 in the cell, or 7.5 a nm²", "face": "Rh(211)", "about": "Part of a network of reactions for the thermal atomic layer deposition of Rh on itself. The slab was cut from the crystal at rev-vdW-DF2's lattice (a = 3.811 Å), and is 8.4 Å thick, with its lowest 50% of atoms held. It has (111) terraces three atoms wide, between (100) steps. In rev-vdW-DF2's tests of this slab with Cl, CO and an adatom, a finer k-mesh than the energies' moved an energy of adsorption by up to 0.02 eV (1.3%), a wider cell (where the site was the same) by 0.006 eV (0.4%), and more held layers by 0.03 eV (1.7%), where the percentages are of those energies' mean size. The clean slab has no moment in rev-vdW-DF2, but r²SCAN+rVV10 has a magnetic state that is 2 meV an atom lower, which isn't used.", "method": "Plane-wave PAW DFT in our DFT code. rev-vdW-DF2 made the structures and vibrations, from starts that learned potentials proposed, and r²SCAN+rVV10, optB88-vdW and RPBE are single points on those structures. optB88-vdW is close kin to rev-vdW-DF2, so their agreement shows little. RPBE has no dispersion, so it binds large fragments too weakly, to the slab and to each other. A star marks what is adsorbed. Energies are electronic, with no zero-point energy unless they say so. PET-MAD ran with D3 dispersion. The slab is Rh72, with its lowest 36 atoms held, in a cell of 1.07 nm² by 25 Å, with a dipole correction. Its k-mesh is 2×2 shifted for structures and 3×3 for energies, which are extrapolated from a Gaussian smearing of 0.2 eV. Each energy had a search for lower electronic states. rev-vdW-DF2's also tested for a magnet, and the other methods have spin only where it found one. In a bond or a structure the slab's atoms are marked (s) and the layer's (l), and z is from the slab's highest atom under the layer alone. Atoms count as bonded within 1.22 times the sum of their covalent radii plus 0.1 Å, and hollows of different stacking aren't told apart. Wavenumbers are with the slab held still, so by the reduced mass the stretch of a bond to one of its atoms is too low, by up to about half where that atom is much the lighter. The layer is held still too, so the stretch of a heavy atom's bond to one of its light atoms can be several times too low. The layer's copies are spectators, and whatever the equation names is added to them. Every structure has that same count, which stay whole on the slab but are arranged anew, and its energy is taken against the layer alone, as its own search arranged it, which needn't be the lowest way. What is added can squeeze the spectators into the rest of a small cell, which can cost more than on a wide face at this coverage. Only a metal atom that is added, bare or in a complex, may bond to spectators, and not if one of its ligands is their like. Any other bond to one counts as another species, and so as another step. Whether such a layer would form, or last at a process's temperature, isn't tested here.", "the_layer_alone_in_rev-vdW-DF2": {"copies_by_their_bonds": {"C to 5 Rh": 4, "C to 3 Rh": 2, "C to 6 Rh": 1, "C to 4 Rh": 1}, "copies_under_a_slab_atom": 5, "it_rebuilds_the_face": "It moves atoms of the slab by up to about 1.4 Å."}, "known_errors": ["Against 9 binding energies of H, O and small molecules on Ru, Rh and Ir, derived from measurements, the mean absolute error was 0.33 eV (29% of the mean size) in rev-vdW-DF2, 0.49 (43%) in r²SCAN+rVV10, 0.33 (29%) in optB88-vdW and 0.29 (25%) in RPBE. In rev-vdW-DF2, all of them were too strong. RPBE's error is mostly that of NH₃ and two alkanes, which it binds too weakly or not at all. In rev-vdW-DF2, 7 differences between them of over 0.2 eV (0.61 on average) were 25% off, and 100% had the right sign. So rev-vdW-DF2 missed our pass mark (0.2 eV and 25%, with differences under 50% off and 85% right in sign). Trends between faces are barely tested. No measured case had a halogen, a precursor or a large ligand, or was on Mo or a compound.", "That check is of clean faces. Among spectators only two values were checked, water's binding among O on Ru and CO's barrier to burning among O on Rh (with 0.44 of a layer, against the measured 0.5), and the mean absolute error was 0.18 eV (20% of the mean size) in rev-vdW-DF2, 0.33 (37%) in r²SCAN+rVV10, 0.18 (21%) in optB88-vdW and 0.27 (30%) in RPBE. These are too few for a pass.", "A lower arrangement may exist. A fragment that is no step's reactant has seldom had such a start.", "Of 161 random states and tops on covered faces, a search twice as long from another seed found one lower by over 0.1 eV for 29 (18%), by 1.12 eV at most, and only a higher one for 25. It found one for 1 of the 2 that had none.", "In 14 random cases with no spin in the narrower cells, VASP's r²SCAN+rVV10 gave the saddles' heights over their two ends within 0.008 eV of this program's on average (1.0% of their mean size), and 0.04 eV at worst."], "search": "The learned potential PET-MAD relaxed 124 starts, and then 64 changes to the lowest. Some were set aside, as two spectators came within bonding distance (2 starts); one of the slab's atoms left its site (1 start). Another learned potential relaxed the lowest again. DFT relaxed 4 of the proposed structures.", "reaction": "H2O(g) → OH* + 0.5 H2(g)", "its_energy_eV": {"covered": {"rev-vdW-DF2": -0.21, "r²SCAN+rVV10": -0.31, "optB88-vdW": -0.31, "RPBE": 0.11, "range": "0.42 eV, 179% of their mean size (0.10 eV without RPBE)", "signs": "differ, but only by RPBE's"}, "clean": {"rev-vdW-DF2": -0.58, "r²SCAN+rVV10": -0.7, "optB88-vdW": -0.62, "RPBE": -0.2}}, "rise_from_the_clean_face_eV": {"rev-vdW-DF2": 0.37, "r²SCAN+rVV10": 0.39, "optB88-vdW": 0.31, "RPBE": 0.31, "range": "0.08 eV, 23% of their mean size (0.08 eV without RPBE)", "signs": "agree"}, "in_rev-vdW-DF2": {"bonded": "O to 2 Rh", "bonded_on_the_clean_face": "O to 2 Rh", "bonds_to_the_slab_Å": {"O1–Rh(s)": [2.12, 2.12]}, "own_bonds_Å": {"O1–H2": 0.98}, "bader_charge_e": -0.45, "bader_charges_e": {"O1": -1.0, "H2": 0.55}, "work_function_eV": {"the_layer_alone": 5.25, "with_it": 5.29}, "wavenumbers_cm-1": "112 226 428 645 680 3618", "to_the_nearest_spectators_Å": ["O1–C(l) 3.04", "H2–C(l) 3.10", "O1–C(l) 4.02"], "structure_Å": "O1 0.00 0.00 1.24; H2 -0.60 -0.75 1.42; Rh(s) 1.42 -0.38 -0.30; Rh(s) -0.68 1.24 -0.35; C(l) 1.04 1.23 -1.35; C(l) -0.96 -3.14 -0.52; C(l) 3.15 -0.55 -1.20"}, "notes_on_the_results": {"doubts": ["OH*, with the layer, moves an atom of the slab by about 1.43 Å, so it doesn't simply lie on the face as that was cut."]}, "run_times": ["a search for a fragment's layers with the learned potential PET-MAD (90 atoms): 3,652 s on 16 vCPUs (AMD EPYC).", "anneals by molecular dynamics, and relaxations with a learned potential, and not DFT (80 atoms): 82 s on one shared H100.", "relaxations with a learned potential, and not DFT, 2 runs (80 to 82 atoms): 1 s each on one shared H100.", "rev-vdW-DF2 relaxation of a slab in our DFT code, 9 runs (80 to 82 atoms): 92 to 292 s each on 16 vCPUs (AMD EPYC, Intel Xeon).", "rev-vdW-DF2 single point on a slab in our DFT code, with a search for lower electronic states, 3 runs (80 to 82 atoms): 30 to 700 s each on 16 vCPUs (AMD EPYC).", "a search for a fragment's poses with the learned potential PET-MAD (74 atoms): 96 s on 16 vCPUs (AMD EPYC).", "a search for a fragment's poses among spectators with the learned potential PET-MAD (82 atoms): 362 s on 16 vCPUs (AMD EPYC).", "r²SCAN+rVV10 single point on a slab in our DFT code, with a search for lower electronic states, 2 runs (80 to 82 atoms): 229 to 309 s each on 16 vCPUs (AMD EPYC).", "optB88-vdW single point on a slab in our DFT code, with a search for lower electronic states, 2 runs (80 to 82 atoms): 58 to 127 s each on 16 vCPUs (AMD EPYC, Intel Xeon).", "RPBE single point on a slab in our DFT code, with a search for lower electronic states, 2 runs (80 to 82 atoms): 69 to 96 s each on 16 vCPUs (AMD EPYC, Intel Xeon).", "rev-vdW-DF2 force constants of an adsorbate by finite differences in our DFT code (82 atoms): 352 s on 16 vCPUs (Intel Xeon)."]}